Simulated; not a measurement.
{"formula": "SnO2", "space_group": "Pbcn", "property": "point defect", "of": {"defect": "C on O's site"}, "method": {"name": "r²SCAN supercell at one k-point, searched from several starting structures in PBEsol, relaxed in VASP, given its energies by single points in our DFT code, corrected for its size, and set against HSE06's band edges", "program": "VASP 6.6.1 for the supercells' structures, with our DFT code for their energies, our DFT code for the band edges and the permittivity, and pydefect 0.10.1 for the correction", "known_error": "Twenty-four acceptors' levels were 0.26 eV from measured ones on average, and mostly too deep; formation energies were 0.5 eV off for Schottky and Frenkel pairs, nearly all in halides, and a like calculation of neutral oxygen vacancies was 0.8 eV off. All those tests but the oxygen vacancies' had VASP's energies for the supercells, and not our DFT code's. The cells weren't relaxed again in our DFT code, which would usually change the energies only slightly. A capture's relaxation and emission peak are more sensitive to that."}, "notes": ["Charges from +4 to −2 were calculated, in a supercell of 96 atoms whose images lie 11.1 Å apart. There, at one mean-value k-point, away from Γ, VASP relaxed 22 defect structures with PBEsol, and then, with r²SCAN, the best at each charge that the defect held. A relaxation stops, often at its first step in the second functional, once it is predicted to gain under 4 meV more in the first or 8 meV in the second, and that gain is counted. One that runs out of steps may have up to 50 meV left. The size correction (after Kumagai and Oba) uses a static permittivity of 11.4 to 12.0 by axis.", "The remaining notes are on the crystal's structure and ground state.", "The gap of an oxide of Zn, Cd, In or tetravalent Sn in r²SCAN is often half the real one."], "caution": "Some of these results are doubtful; see the notes after them.", "structure": {"cell": {"a": 4.731, "b": 5.745, "c": 5.239}, "sites": [["Sn", "4c", 0, 0.1651, 0.25], ["O", "8d", 0.2298, 0.1077, 0.5789]], "relaxed_in": "r²SCAN", "starting_structure": "a calculated one from the Open Quantum Materials Database"}, "values": {"host_band_gap_eV": 3.13, "stable_charges": null, "transition_levels": [{"charges": "+4/+2", "above_valence_band_eV": null, "below_conduction_band_eV": null}, {"charges": "+2/+1", "above_valence_band_eV": null, "below_conduction_band_eV": null}, {"charges": "+1/0", "above_valence_band_eV": 2.79, "below_conduction_band_eV": 0.34}, {"charges": "0/-1", "above_valence_band_eV": 2.99, "below_conduction_band_eV": 0.14}], "formation_energy_with_fermi_level_at_valence_band_top_eV": {"+4": -4.5, "+3": null, "+2": -0.37, "+1": 1.87, "0": 4.66, "-1": 7.65}, "formation_energy_with_fermi_level_in_mid_gap_eV": null, "growth_for_these_energies": {"favours_the_defect": "most", "chemical_potentials_from_elements_at_0_K_eV": {"C": 0.0, "O": -2.78}, "in_equilibrium_with": ["elemental C", "elemental Sn"]}, "unpaired_electrons": {"+4": 0, "+2": 0, "+1": 1, "0": 0, "-1": 1}}, "ground_state": {"method": "r²SCAN", "program": "our DFT code", "energy_above_hull_meV_per_atom": 17, "magnetic_order": "none"}, "notes_on_the_results": {"notes": ["Aligned by the mean electrostatic potential, HSE06's valence-band top lies 0.89 eV below r²SCAN's, and its conduction-band bottom 0.14 eV above r²SCAN's, whose gap is 2.10 eV with the supercell's settings. These values leave out spin–orbit coupling, which hardly changes the ground state's gap. Unless it is said below, a deep level stays put while those edges move, so its depth changes by that edge's shift.", "The formation energies and levels are from single points in our DFT code with r²SCAN, at the same k-point, on the structures that VASP relaxed: the perfect cell's and the defect's at charges of +4, +3, +2, +1, 0, −1 and −2. The elements' energies are our DFT code's too, as the chemical potentials are. The structures, the spins, the orbitals that decide which states count and the relaxation that follows a capture are VASP's. So are r²SCAN's own gap and band edges above, and the energy by which the perfect crystal traps a carrier, which therefore compares only roughly with the energies here.", "At a charge of −1, with one unpaired electron and 75% of the atoms' spin on one C, it has 3 Sn at 2.06 to 2.10 Å, where O had 3 Sn at 2.04 to 2.11 Å. At a charge of 0, it has 1 O at 1.54 Å and 3 Sn at 2.10 to 2.23 Å, where O had 3 Sn at 2.04 to 2.11 Å, and lies 0.6 Å off the site, and one O atom has moved 0.8 Å towards the defect's site. At a charge of +1, with one unpaired electron and 44% of the atoms' spin on one C, it has 1 O at 1.41 Å and 1 Sn at 2.13 Å, where O had 3 Sn at 2.04 to 2.11 Å (of which 2 Sn are now 2.35 to 2.41 Å away), and lies 0.7 Å off the site, and one O atom has moved 0.9 Å towards the defect's site. At a charge of +2, it has 1 O at 1.30 Å and 1 Sn at 2.14 Å, where O had 3 Sn at 2.04 to 2.11 Å (of which 2 Sn are now 2.36 to 2.86 Å away), and lies 0.8 Å off the site, and one O atom has moved 0.9 Å towards the defect's site. At a charge of +4, it has 2 O at 1.28 to 1.32 Å and 1 Sn at 2.18 Å, where O had 3 Sn at 2.04 to 2.11 Å (of which 2 Sn are now 3.18 to 3.78 Å away), and lies 1.8 Å off the site.", "With the Fermi level at the valence-band top, the formation energy is 12.27 eV at a charge of −2. By these runs that charge is never stable, and in a larger cell the defect may not keep it.", "O₂ is taken as no richer than at 1000 K and 1 bar, and all else is at 0 K. With the Fermi level near enough to the valence-band top its energy is below zero, so it would form until it had pushed the Fermi level back.", "The size correction reaches 2.5 eV, so the energy at a charge of +4 is less sure. The charge 0 is stable by only 0.10 eV, which is within this method's error, so it may not be stable at all. No charge more positive than +4 was calculated, though it may reach one, so a level may be missing, and the formation energy too high. Only the nearest neighbours are listed, so longer bonds may be left out. HSE06 often makes so wide a gap too narrow, by a few tenths of an eV or, in the widest, by over 2 eV, so levels may lie further from one edge or both than is given, and one just inside the true gap may be missed. The edges' error also passes into the formation energies of charged states, and of those with a shallow or localised carrier.", "With two or more holes, this defect may have a lower structure than the search found, since the atoms around it can then bond or move in more ways than were tried. So the values that this is likeliest to change aren't given, and the others are for the structures that were found.", "At some charges this defect may be lower with a carrier that traps itself beside it, since such a trap wasn't sought at every charge. So the values that this is likeliest to change aren't given, and the others are for the structures that were found.", "The remaining notes are on the crystal's structure and ground state.", "The crystal lies 17 meV per atom above another structure of this formula, one from the Materials Project in space group P4_2/mnm."]}, "run_times": {"this_property": ["Our DFT code, r²SCAN single point, 9 runs: from 7 s (12 atoms, 72 k-points) to 75 s (96 atoms, 1 k-point, spin-polarised, charged cell) on 4 vCPUs (Intel Xeon), summing to 7.1 min.", "Our DFT code, HSE06 single point with band energies (12 atoms, 64 k-points, bands at 2 k-points): 21 s on 16 vCPUs (Intel Xeon 6975P-C).", "Our DFT code, r²SCAN single point with band energies (12 atoms, 128 k-points, bands at 4 k-points): 5 s on 4 vCPUs (AMD EPYC).", "Our DFT code, r²SCAN DFPT Γ-point phonons, permittivity and Born charges with their ground state (12 atoms, 120 k-points, further k-points of its own for the field's response): 2.6 min on 4 vCPUs (Intel Xeon 6975P-C).", "pydefect, finite-size charge corrections, 27 runs: 2 to 4 s each on 4 vCPUs, summing to 63 s.", "Its runs, timed or not, include those on the perfect crystal, and any on an element, but not those behind its hull of competing phases."]}}